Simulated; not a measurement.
{"property": "core-level binding energies and their shifts (XPS)", "surface": "hydroxylated monoclinic HfO₂(-111), with 2.3 terminal OH and 2.3 bridging OH per nm²", "species": "butanal (butanal), adsorbed whole. Its O is bonded to 1 Hf of the surface; 1 of its C is bonded to 1 O of the surface. Within the slab 1 Hf–O bond opened.", "structure_from": "r²SCAN+rVV10 in our DFT code relaxed it, after a search with a learned potential. It's the lowest structure found in which the adsorbate stays whole, and its reactions, which may lead lower, weren't searched for. In that functional it lies at -1.55 eV from the clean slab and the free adsorbate.", "series": ["Core levels after adsorption of aldehydes and ketones on hydroxylated monoclinic HfO₂(-111), with 2.3 terminal OH and 2.3 bridging OH per nm², changing the groups on the carbonyl", "Core levels after adsorption of butanal on hydroxylated crystalline oxides, changing the oxide", "Core levels after adsorption of butanal on the metals, nitrides and oxides that meet in selective deposition, changing the surface"], "slab": "The slab was cut from the bulk crystal, with 3 trilayers, of which the lowest is held. Water was split on it, at places that were sought with the learned potential PET-MAD and ranked in r²SCAN+rVV10. Its back has the same ending, which is held too. Here its cell has 20 H, 79 O, 36 Hf and 4 C in all, on 1.31 nm², which makes 0.76 of the added species per nm². A terminal OH can lean over to bridge two Hf at almost no change of energy, so an adsorbate can move it. On the like face of ZrO₂ every OH is bridging.", "definition": "A binding energy is the energy that takes one electron out of that atom's core shell, with the other electrons relaxed and the nuclei held, as in the main line of an X-ray photoelectron spectrum (XPS). It counts from the clean face's vacuum level, with the substrate's own lines held where they are on the clean face, as spectra are aligned in practice. A measured spectrum counts from the sample's Fermi level, and so lies several eV lower, so it's the distances between the lines here, the substrate's included, that compare with one. A shift is this line less the other, so that a positive one is a higher binding energy. Its initial-state part is the change in the depth of the shell's Kohn–Sham level without a hole, and its final-state part is the rest, which is negative where the hole is better screened. Satellites, multiplets and vibrations are left out.", "method": "Plane-wave PAW DFT in VASP 6.6.1, in r²SCAN, HSE06 and PBEsol, all on that one structure, with a cutoff of 450 eV, real-space projectors, Gaussian smearing of 0.05 eV, the Γ point, and the Coulomb kernel cut off across the vacuum. The PAW files are H, O, Hf_sv_GW and C. Each energy is the difference of two self-consistent total energies, with and without the hole (ΔSCF). The hole is spherical and has no spin, and the rest of the core is frozen. The runs have no spin. The electron leaves the slab. Our own classical correction turns the thin slab, with a hole in every cell, into a thick solid with one hole. It treats the hole as a charge in a layered dielectric (after Komsa and Pasquarello, Phys. Rev. Lett. 110, 095505, 2013), whose permittivity is the slab's own answer to a field in r²SCAN. With a hole the bands' fillings are held, with few or no empty bands, so VASP's warnings of too few bands and of their order are expected. The energy is minimised until a step gains under 3 meV, or for at most 16 steps (twice, if those still gain over 30), in PBEsol from the ground state's orbitals, and then in each other functional from the last one's. That aims at the state which grows out of the ground state, though where the hole pulls an empty level down, electrons can drift into it. Charges are Bader's, from critic2, and count the hole's own. They're only a rough guide to a shift, since a hole makes its atom's basin swell, and the border between two atoms of one element moves easily. So a species' gain of Bader electrons overstates what the hole draws from the slab, most of all where its atom is bonded to the surface. A bond here is a distance within about 0.4 Å of the sum of two covalent radii.", "scale": "The calculation gives only differences, so each functional is made to match one measured line of each element, which no shift depends on: O 1s at 539.9 eV in H2O gas (as given by Ozaki et al., 2016); C 1s at 290.84 eV in CH4 gas (as given by Wang and Chong, 2025); Hf 4f7/2 at 14.2 eV from the Fermi level in hafnium (as given by the X-Ray Data Booklet), with HSE06 made to match r²SCAN on HfCl4 gas instead. ", "known_errors": "Our lab check was on OH, water and small molecules on oxides, half of them on TiO₂. r²SCAN missed 14 measured shifts between two lines of one element in one sample by 0.30 eV on average, or 11% of their mean size (HSE06 by 0.31 eV and PBEsol by 0.29 eV), and by 1.1 at most, and had the right sign in 14 of the 14 of 0.2 eV or more. It missed 4 distances between lines of unlike elements by 0.34 eV on average, or 0.16% (HSE06 by 0.26 eV and PBEsol by 0.53 eV), and by 0.5 at most. That met our own marks. It had no case like this one, with such a species on this sort of substrate, so these values' errors may be larger. A transition metal's own line in a compound is less sure: r²SCAN missed 6 measured shifts of Ti, Cr, Fe and Co between gases by 0.45 eV on average, or 18% (HSE06 by 0.30 eV). The scale of Hf is set in a metallic crystal, and carries over to other materials less well. On such scales r²SCAN's binding energies of gases were off from measurements by -0.1 to +0.1 eV for Sn, -1.2 to -0.3 eV for Ti, -1.1 to -0.3 eV for Cr, +0.3 to +0.4 eV for Fe and +0.2 to +0.9 eV for Co (at most 0.3%), and no other element was tested. A distance between such a line and another element's has that error too, and shifts between like compounds should be surer. On the molecules by which we chose the PAW files, r²SCAN's shifts differed on average from those of all-electron PySCF, whose whole core relaxes, by 0.03 eV for O (2%; 8 molecules; 0.05 eV in the final-state part alone), 0.05 eV for C (1%; 10 molecules; 0.03 eV in the final-state part alone) and 0.04 eV for Hf (2%; 3 molecules; 0.25 eV in the final-state part alone). In tests on a few insulators and semiconductors, a line moved by 0.03 eV on average and 0.16 at most with the holes twice as far apart, at the same coverage (21 holes, in PBEsol); by 0.03 eV on average and 0.10 at most with a thicker slab (9 holes, in PBEsol); by 0.01 eV on average and 0.08 at most with a finer k-mesh (15 holes, in PBEsol); by 0.03 eV on average and 0.13 at most with a cutoff of 600 eV and exact projectors (9 holes, in r²SCAN). Between our thin slabs of one compound, the distance of the substrate's own lines from each other varies by up to about 0.4 eV (0.7 in SrTiO₃). No shift of a surface species from a free molecule was checked against measurements, and such a one also has the error of the face's vacuum level. The lines are for this coverage, and include the field of the species in the other cells. In three PBEsol tests outside metals, a quarter of the coverage moved a line by 0.14 to 0.37 eV, or 14 to 27% of the species' change to the vacuum level. A line also depends on its structure: bonds 0.02 Å shorter moved one molecule's Hf 4f by 0.22 eV.", "substrate": {"about": "Its own lines are of a hole on one atom near the clean slab's middle, which is only 5 Å under its outermost atoms, moved by their initial-state shifts to the mean of that element's atoms there.", "binding_energy_eV": {"Hf 4f7/2": {"r²SCAN": 21.33, "HSE06": 21.31, "PBEsol": 20.97}, "O 1s": {"r²SCAN": 535.2, "HSE06": 535.2, "PBEsol": 535.35}}, "standard_deviation_of_those_atoms'_levels_in_r²SCAN_eV": {"Hf": 0.05, "O": 0.21}, "electronic_permittivity_in_the_slab's_middle_in_r²SCAN": 4.5, "change_of_the_vacuum_level_from_the_clean_face's_in_r²SCAN_eV": -0.05}, "lines": [{"line": "O 1s", "atom": "O1", "which_is": "O in butanal, bonded to C, and to Hf of the surface", "atoms_like_it_with_itself": 1, "bond_lengths_ang": {"C": [1.37], "surface Hf": [2.02]}, "height_over_the_clean_face's_outermost_heavy_atom_ang": 0.2, "binding_energy_eV": {"r²SCAN": 535.65, "HSE06": 535.6, "PBEsol": 535.75}, "shifts": [{"from": "the substrate's own line", "eV": {"r²SCAN": 0.45, "HSE06": 0.41, "PBEsol": 0.4}, "initial-state_part_in_r²SCAN_eV": -0.32, "final-state_part_in_r²SCAN_eV": 0.77}, {"from": "free butanal's O bonded to C", "eV": {"r²SCAN": -2.55, "HSE06": -2.6, "PBEsol": -2.54}, "initial-state_part_in_r²SCAN_eV": -0.56, "final-state_part_in_r²SCAN_eV": -1.99}], "in_r²SCAN": {"bader_charge_without_and_with_the_hole_e": [-1.25, -0.72], "species'_gain_of_bader_electrons_with_the_hole": 0.33, "correction_for_the_hole's_images_already_included_eV": 2.53}}, {"line": "C 1s", "atom": "C2", "which_is": "C in butanal, bonded to H, O and C, and to O of the surface", "atoms_like_it_with_itself": 1, "bond_lengths_ang": {"H": [1.1], "O": [1.37], "C": [1.52], "surface O": [1.46]}, "height_over_the_clean_face's_outermost_heavy_atom_ang": 0.4, "binding_energy_eV": {"r²SCAN": 292.26, "HSE06": 292.35, "PBEsol": 292.21}, "shifts": [{"from": "free butanal's C bonded to H, O and C", "eV": {"r²SCAN": -1.4, "HSE06": -1.43, "PBEsol": -1.38}, "initial-state_part_in_r²SCAN_eV": 0.5, "final-state_part_in_r²SCAN_eV": -1.9}], "in_r²SCAN": {"bader_charge_without_and_with_the_hole_e": [1.07, -0.03], "species'_gain_of_bader_electrons_with_the_hole": 0.62, "correction_for_the_hole's_images_already_included_eV": 2.61}}, {"line": "C 1s", "atom": "C3", "which_is": "C in butanal, bonded to 2 H and 2 C", "atoms_like_it_with_itself": 2, "bond_lengths_ang": {"H": [1.09, 1.1], "C": [1.52, 1.52]}, "height_over_the_clean_face's_outermost_heavy_atom_ang": 2.5, "binding_energy_eV": {"r²SCAN": 289.69, "HSE06": 289.7, "PBEsol": 289.73}, "shifts": [{"from": "free butanal's C bonded to 2 H and 2 C (the one at 290.87 eV in r²SCAN, 1.52 and 1.52 Å from its heavy neighbours)", "eV": {"r²SCAN": -1.18, "HSE06": -1.19, "PBEsol": -1.21}, "initial-state_part_in_r²SCAN_eV": -0.11, "final-state_part_in_r²SCAN_eV": -1.07}], "in_r²SCAN": {"bader_charge_without_and_with_the_hole_e": [0.04, -1.09], "species'_gain_of_bader_electrons_with_the_hole": 0.16, "range_of_the_like_atoms'_initial-state_shifts_from_this_one_eV": [0.0, 0.16], "correction_for_the_hole's_images_already_included_eV": 2.97}}, {"line": "C 1s", "atom": "C4", "which_is": "C in butanal, bonded to 3 H and C", "atoms_like_it_with_itself": 1, "bond_lengths_ang": {"H": [1.09, 1.09, 1.09], "C": [1.52]}, "height_over_the_clean_face's_outermost_heavy_atom_ang": 3.3, "binding_energy_eV": {"r²SCAN": 289.75, "HSE06": 289.75, "PBEsol": 289.75}, "shifts": [{"from": "free butanal's C bonded to 3 H and C", "eV": {"r²SCAN": -1.04, "HSE06": -1.05, "PBEsol": -1.07}, "initial-state_part_in_r²SCAN_eV": -0.17, "final-state_part_in_r²SCAN_eV": -0.87}], "in_r²SCAN": {"bader_charge_without_and_with_the_hole_e": [0.02, -1.12], "species'_gain_of_bader_electrons_with_the_hole": 0.12, "correction_for_the_hole's_images_already_included_eV": 3.1}}, {"line": "Hf 4f7/2", "atom": "Hf5", "which_is": "surface Hf bonded to 5 O, and to O of the species", "atoms_like_it_with_itself": 1, "bond_lengths_ang": {"O": [2.07, 2.09, 2.1, 2.11, 2.15], "species O": [2.02]}, "height_over_the_clean_face's_outermost_heavy_atom_ang": -1.5, "binding_energy_eV": {"r²SCAN": 21.19, "HSE06": 21.18, "PBEsol": 20.83}, "shifts": [{"from": "the substrate's own line", "eV": {"r²SCAN": -0.14, "HSE06": -0.12, "PBEsol": -0.15}, "initial-state_part_in_r²SCAN_eV": -0.34, "final-state_part_in_r²SCAN_eV": 0.2}], "in_r²SCAN": {"bader_charge_without_and_with_the_hole_e": [2.67, 2.83], "correction_for_the_hole's_images_already_included_eV": 2.37}}, {"line": "O 1s", "atom": "O6", "which_is": "surface O bonded to 2 Hf, and to C of the species", "atoms_like_it_with_itself": 1, "bond_lengths_ang": {"Hf": [2.14, 2.16], "species C": [1.46]}, "height_over_the_clean_face's_outermost_heavy_atom_ang": -0.9, "binding_energy_eV": {"r²SCAN": 536.33, "HSE06": 536.34, "PBEsol": 536.45}, "shifts": [{"from": "the substrate's own line", "eV": {"r²SCAN": 1.12, "HSE06": 1.15, "PBEsol": 1.1}, "initial-state_part_in_r²SCAN_eV": 0.7, "final-state_part_in_r²SCAN_eV": 0.42}], "in_r²SCAN": {"bader_charge_without_and_with_the_hole_e": [-1.25, -0.76], "correction_for_the_hole's_images_already_included_eV": 2.45}}], "agreement_of_the_functionals": {"shifts_whose_sign_they_agree_on": 7, "shifts_whose_sign_they_disagree_on": 0, "their_mean_span": "0.04 eV, or 3% of the shifts' mean size"}, "clean_face's_top_atoms'_binding_energies_in_r²SCAN_eV": ["O bonded to H and Hf, 0.0 Å deep: 535.96", "Hf bonded to 7 O, 1.9 Å deep: 21.28", "Hf bonded to 7 O, 2.2 Å deep: 21.59", "O bonded to H and 2 Hf, 0.6 Å deep: 536.22", "O bonded to 3 Hf, 1.3 Å deep: 534.75", "O bonded to 3 Hf, 1.2 Å deep: 535.15", "Hf bonded to 6 O, 1.9 Å deep: 21.52", "O bonded to 4 Hf, 2.8 Å deep: 535.51", "O bonded to 3 Hf, 2.0 Å deep: 534.75", "O bonded to 3 Hf, 1.7 Å deep: 535.11", "O bonded to 3 Hf, 3.2 Å deep: 535.19"], "structure": {"about": "In Å, with z along the outward normal. The atoms with lines are numbered, and the rest of the species and the slab's nearest atoms follow.", "cell_ang": [[11.87, 0.0, 0.0], [-4.945, 11.033, 0.0], [0.0, 0.0, 25.0]], "atoms": ["O1 0.00 0.00 0.00", "C2 -0.32 1.31 0.23", "C3 1.08 1.44 2.34", "C4 2.16 2.23 3.07", "Hf5 0.86 -0.57 -1.74", "O6 -0.50 1.98 -1.06", "C 0.74 2.07 0.99", "H 2.42 1.77 4.02", "H 1.83 3.25 3.28", "H 3.07 2.29 2.46", "H 1.42 0.42 2.16", "H 0.18 1.38 2.95", "H 1.67 2.09 0.39", "H 0.40 3.11 1.14", "H -1.30 1.38 0.74", "O 1.85 -1.44 -3.35", "O 1.91 1.20 -2.07", "O -0.12 -2.42 -1.60", "O 2.64 -1.27 -0.84", "Hf 0.98 3.10 -2.12", "O -0.93 -0.22 -2.88", "Hf -2.12 1.53 -2.42", "H -1.09 4.74 0.33", "O 3.79 1.10 -0.19", "O -1.10 3.47 -2.90", "H -2.67 3.28 -0.43", "H 3.10 -0.52 -0.39", "O -3.21 2.52 -0.81", "H 4.61 1.07 0.31", "H -1.72 -2.43 0.39", "O 2.97 3.57 -1.91", "O -1.87 4.79 -0.22", "Hf 3.58 -2.24 -2.46", "O 0.52 5.08 -1.51", "Hf -2.18 -1.92 -2.11", "Hf 4.00 1.70 -2.12", "O 1.04 2.83 -4.09", "O -2.48 -2.50 -0.20", "O 2.33 -3.82 -1.94"]}, "run_times": ["the ground state of a slab in VASP, in PBEsol and then r²SCAN and then HSE06, with its answer to a field (139 atoms): 3,663 s on 16 vCPUs (AMD EPYC).", "a core hole of a slab in VASP, in PBEsol and then r²SCAN and then HSE06, 6 runs (139 atoms): 1,915 to 2,830 s each on 16 vCPUs (AMD EPYC, Intel Xeon)."]}